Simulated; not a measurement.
{"formula": "V2Rh3Ir3", "space_group": "P-6m2", "property": "optical response and colour of a metal", "method": {"name": "r²SCAN", "program": "dft", "known_error": "In our tests on 21 metals, its reflectance near 633 nm missed the measured one by 4 percentage points in the median, but by 19 to 28 in copper, TiN and AuAl₂, and in an earlier test by 38 in VN."}, "notes": ["The spectrum is that of independent particles, without local fields or spin–orbit coupling. The free electrons' damping isn't calculated, but taken as 0.1 eV. The transitions between bands are smeared by 0.1 eV, and their lifetimes, which would smooth peaks and dips, are left out.", "A reflectance is a flat surface's at normal incidence, and the colour is that of its mirror reflection in daylight. They and ε are means over polarisations. The film is free-standing and has that mean ε, and the sunlight is AM1.5G. The sphere is far smaller than the wavelength, and a value for a range is a mean over photon energy.", "The lowest plasmon is taken as the first energy at which ε₁ rises through zero with an ε₂ under 2, or under 5 if that zero is sharp. The strongest peak of energy loss can lie far higher. Over 8 eV ε₁ often grazes zero, so the plasmon can be many eV wide, and another zero could have counted. Its energy hasn't been tested against measurement."], "values": {"unscreened_plasma_energy_of_free_electrons_eV": 4.9, "least_unscreened_plasma_energy_over_polarisations_eV": 4.54, "polarisation_of_plasmon_and_onset": "along c", "lowest_plasmon_eV": 9.19, "interband_onset_eV": null, "reflectance_percent": {"450 nm": 71, "550 nm": 70, "633 nm": 68, "650 nm": 68}, "permittivity_at_633_nm": {"ε1": 7.5, "ε2": 61}, "interband_ε2": {"0.5 eV": 54, "0.75 eV": 47, "1 eV": 40, "1.25 eV": 47, "1.5 eV": 58, "2 eV": 60, "3 eV": 31, "5 eV": 9.1}, "colour_CIELAB": {"L*": 87, "a*": -1, "b*": -1, "C*": 2}, "sunlight_absorbed_by_an_opaque_piece_percent": 33, "daylight_through_a_10_nm_film_percent": 6, "width_of_hyperbolic_range_eV": 0.0, "absorption_of_a_small_sphere_in_water_um2_per_um3": {"400 to 700 nm": 5.4, "700 to 1350 nm": 2.1}, "mean_interband_ε2_from_800_to_2500_nm": 48}, "structure": {"cell": {"a": 5.4, "c": 4.306}, "sites": [["V", "1a", 0, 0, 0], ["V", "1d", "1/3", "2/3", 0.5], ["Rh", "3j", 0.4988, 0.5012, 0], ["Ir", "3k", 0.8335, 0.1665, 0.5]], "relaxed_in": "r²SCAN", "starting_structure": "a calculated one from the Open Quantum Materials Database"}, "ground_state": {"method": "r²SCAN", "program": "dft", "energy_above_hull_meV_per_atom": 0, "magnetic_order": "none"}, "notes_on_the_results": {"notes": ["The free electrons' plasma energy is 4.90 eV (4.5 across c and 5.6 along c). The plasmon is given for light polarised along c, where the crystal conducts best. That polarisation's ε₁ first rises through zero at 0.76 eV, but with an ε₂ of 37 that is too damped to count as a plasmon. The lowest zero that is sharp, or has little loss, is the plasmon at 9.19 eV.", "Up to 8 eV, the mean ε₂ of the transitions between bands has a local peak of 62 at 1.9 eV. For light polarised along c, the ε₂ of the transitions between bands is already over 1 at 0.3 eV, the lowest energy that is looked at, so no onset is given. A clear window, in which it stays under 1 just above the plasmon, is looked for only where the plasmon lies under 5 eV.", "At 633 nm, depending on the polarisation, it reflects 66% across c and 72% along c, a contrast of 5 points by the unrounded values.", "The absorption of a small sphere of it in water has no strong, clear peak between 0.5 and 5 eV, but rises to 41 μm² per μm³ by 5 eV. The sphere's plasmon needs ε₁ near −3.5 and a small ε₂.", "From 1.97 eV to 2.26 eV, ε₁ is negative for one polarisation and positive for another, and that is the widest of several such stretches. But to count as hyperbolic it has to be larger in size than ε₂ in both, and no such range is 0.05 eV wide. Within that stretch it comes nearest at 2.11 eV, where ε is 8.8 + 56i across c and −11 + 67i along c."]}, "run_times": {"this_property": ["r²SCAN single point with independent-particle optics (8 atoms, 640 k-points, 140 bands, k·p interpolation between the k-points): 3.5 min on 4 vCPUs (Intel Xeon)."]}}